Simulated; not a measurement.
{"formula": "Ba2ZnReO6", "space_group": "Fm-3m", "property": "magnetic ordering temperature, exchange couplings and magnons", "method": {"name": "r²SCAN fit to collinear orders' energies, with a classical Monte Carlo", "program": "The DFT code and UppASD 6.0.2", "known_error": "On insulators in our tests, it came within a quarter of the measured ordering temperature for 8 of 17, and was mostly too high."}, "notes": ["These values belong to the calculated collinear order, which may well not be the real one, and another order would have others.", "The couplings are from the energies of collinear orders, with the relaxed crystal held. 10 runs were made, in cells of up to 40 atoms. The k-meshes have 32 to 64 points. The order's distortion, which is averaged out of the structure, is left out of these runs too. It lowers the calculated order, so the model can understate that order's stability and its ordering temperature.", "The Curie–Weiss temperature is much rougher than an ordering temperature, and can have the wrong sign where couplings compete.", "With the same couplings, quantum spins S would have mean-field and Curie–Weiss temperatures (S + 1)/S times as large as these classical ones.", "The values leave out spin–orbit coupling.", "The remaining notes are on the crystal's structure and ground state.", "The magnetic orders were compared without spin–orbit coupling, which is strong on Re, and can change which is lowest.", "r²SCAN can choose the wrong magnetic order, or give one to a crystal that really has none."], "caution": "Some of these results are doubtful; see the notes after them.", "structure": {"cell": {"a": 8.102}, "sites": [["Ba", "8c", 0.25, 0.25, 0.25], ["Zn", "4a", 0, 0, 0], ["Re", "4b", 0.5, 0.5, 0.5], ["O", "24e", 0.2623, 0, 0]], "relaxed_in": "r²SCAN", "starting_structure": "a calculated one from the Materials Project"}, "values": {"curie_temperature_K": null}, "measured": ["The measured magnetic order is ferromagnetic, with canted moments, at low temperature (quoted by Isah et al., arXiv:2509.04071, 2025).", "The measured Curie temperature is 16 K, from the susceptibility's derivative, on a polycrystal (da Cruz Pinha Barbosa et al., Chemistry of Materials, 2022).", "A real order can be non-collinear, or repeat over a longer distance than any of the few arrangements that are calculated."], "ground_state": {"method": "r²SCAN", "program": "dft", "energy_above_hull_meV_per_atom": 3, "magnetic_order": "ferromagnetic"}, "notes_on_the_results": {"notes": ["The fit is too poor for any of the figures below to be given as a value. Such a misfit comes from couplings of more than two spins, from orbitals that are filled differently in different orders, or from longer couplings than could be fitted.", "They are fitted to E = −Σ J e·e over pairs of unit vectors, so a positive J favours parallel spins. There are 2 couplings, out to 8.1 Å, which take in those of longer bonds. Of the couplings, 1 is too small to tell from none, and taken as none. The fit misses the energies by 4.1 meV per spin, where those energies span 43 meV per spin. The spins are Re 1.0 μB, by the orders' net moments.", "The chief couplings in meV, each with the first atom's number of such neighbours: Re–Re +4.53 (12 at 5.73 Å).", "All of one atom's couplings add up to: Re +54.3 meV.", "In the model this order is stable against every small turn, so no spiral, canting or other order lies lower.", "In a classical Monte Carlo (UppASD) it orders at 168 K, against 210 K in mean field. The Curie–Weiss temperature is +210 K.", "Magnons, by UppASD's linear spin-wave theory without anisotropy: their band is 145 meV wide, and the stiffness D of ħω = Dq² is 594 meV Å². That is an exchange stiffness A of 1.8 pJ/m.", "The remaining notes are on the crystal's structure and ground state.", "A distortion to a lower symmetry strains the crystal by up to 0.5% and shifts atoms by up to 0.01 Å, which is averaged out in the structure that is given.", "Without a U, the gap in r²SCAN of a compound with moments on an open d shell can be several times too narrow."]}, "run_times": {"this_property": ["r²SCAN single point, 4 runs (20 atoms, 64 k-points, spin-polarised): 13 to 22 s each on 4 vCPUs (AMD EPYC), summing to 70 s.", "r²SCAN single point, 6 runs (40 atoms, spin-polarised): from 11 s (32 k-points) to 30 s (36 k-points) on 16 vCPUs (AMD EPYC), summing to 1.9 min.", "UppASD, classical Heisenberg Monte Carlo temperature scan with the model's ground state and spin waves (1 spin and 6 couplings per cell, supercells of some thousands of spins): 31 s on 16 vCPUs (AMD EPYC).", "Together these used 44 vCPU-minutes."]}}